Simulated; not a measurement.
{"formula": "CrSnO4", "space_group": "I-4m2", "property": "magnetocrystalline anisotropy and orbital moments", "method": {"name": "r²SCAN with spin–orbit coupling, by second variation with a local stand-in for r²SCAN's exchange–correlation kernel in the spins' response", "program": "dft", "known_error": "On 20 ferromagnetic metals in our tests, given their measured structures and orders, it had the measured easy direction for 15 and the anisotropy constant within a factor of two for 10, but another order can reverse its sign."}, "notes": ["These values belong to the calculated collinear order, which may well not be the real one, and another order would have others.", "The finest k-mesh has 4,096 points, with 52 empty bands and a smearing of 0.1 eV.", "An element's sites are numbered as they come in the structure.", "The remaining notes are on the crystal's structure and ground state.", "r²SCAN+U can choose the wrong magnetic order, or give one to a crystal that really has none."], "caution": "The crystal's structure or ground state is in some doubt; see the notes after the results.", "structure": {"cell": {"a": 3.8, "c": 10.064}, "sites": [["Cr", "2a", 0, 0, 0], ["Sn", "2c", 0, 0.5, 0.25], ["O", "4e", 0, 0, 0.1927], ["O", "4f", 0, 0.5, 0.035]], "relaxed_in": "r²SCAN+U (U = 1 eV on Cr)", "starting_structure": "a calculated one from the Alexandria database"}, "values": {"anisotropy_constant_MJ_per_m3": null}, "ground_state": {"method": "r²SCAN+U", "program": "dft", "energy_above_hull_meV_per_atom": 162, "magnetic_order": "ferromagnetic", "kind_of_order_is_decided_in_this_method": false}, "notes_on_the_results": {"notes": ["None of the figures below is given as a value, since it is an oxide or a halide that comes out as a metal, which is often false and then spoils the anisotropy.", "Spin–orbit coupling is added to the collinear state by second variation. In r²SCAN the spin moments within atomic spheres are Cr 1.84, O2 −0.13 μB. This calculation leaves out the U, so its moments and gap differ from the ground state's. The net spin moment gives μ₀M = 0.32 T.", "The spins come out lying in the plane at right angles to c. Along c they cost 0.152 meV per magnetic atom more, so K = −0.334 MJ/m³, to within about 0.004 from the k-points and their smearing.", "Orbital moments within atomic spheres, in second variation, with the spins along c and then along a, and positive where parallel to the atom's spin: Cr −0.014 and −0.035 μB.", "The remaining notes are on the crystal's structure and ground state.", "Another structure of this formula, one from Alexandria in space group P2_1/c, lies 93 meV per atom below the crystal.", "The magnetic order is undecided, since the lowest states are too close to rank with confidence.", "The Cr ions lie on a symmetry axis and, by a rough count from the net moment, may have their d level partly filled, and no run started from a Jahn–Teller distortion that alternates from ion to ion. So r²SCAN+U could have missed a gap that needs such a distortion, or an order of the orbitals or charges.", "The crystal comes out as a metal with its U, which suits insulators: a U favours moments, and an order of charges or orbitals that would open a gap can be missed."]}, "run_times": {"this_property": ["r²SCAN single point with force-theorem magnetic anisotropy (6 atoms, 512 k-points, spin-polarised): 84 s on 4 vCPUs (Intel Xeon).", "r²SCAN single point with force-theorem magnetic anisotropy (6 atoms, 512 k-points, 4,096-point k-mesh for the non-self-consistent bands, spin-polarised): 42 s on 16 vCPUs (AMD EPYC).", "pymatgen, Ewald sums of magnetic dipoles: 1 s on 4 vCPUs (AMD EPYC).", "Together these used 17 vCPU-minutes."]}}